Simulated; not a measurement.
{"material": "ZnO with Mg on 50% of the cation sites, with the dopants in quasi-random arrangement 3, stress-free", "wanted": "its permittivity, stiffness and piezoelectric constants", "series": ["ZnO with 24 Mg on cation sites, in a cell of 48 formula units, stress-free: the dopants' arrangement changes", "ZnO with n Mg on cation sites, in a cell of 48 formula units, with the dopants in quasi-random arrangement 3, stress-free: the number n changes"], "method": "Plane-wave PAW DFT in our DFT code, at 0 K, in a neutral periodic cell of 48 formula units, Zn24Mg24O48, with a smooth cutoff centred at 570 eV (510 in HSE06). Structures were searched with the learned potential PET-MAD, and relaxed on the forces of r²SCAN+rVV10. The cations are in one fixed quasi-random arrangement. The cell's a and c are relaxed, and it keeps its hexagonal shape. Values in r²SCAN, PBEsol, LDA and HSE06 are each relaxed again in that functional, on its own lattice. Gaps are between the last filled and the first empty level on four k-points that include Γ, after a search for lower electronic states. Optical permittivities and Born charges are by perturbation theory, on k-points that our DFT code refines. The ions' harmonic response, the stiffness and the Berry phases are by finite differences on a shifted 2×2×2 k-mesh, and in HSE06 on those four points.", "definitions": "Permittivities are relative and at fixed strain, stiffnesses are at fixed field, and piezoelectric constants are the proper ones. All are those of one domain, with no part from moving walls, hopping defects or a change of phase. Axis 3 is c, from a cation to the anion that it bonds along c, and the tensors are averaged about it. d33f = e33/C33 and e31f = e31 − e33·C13/C33 are a clamped film's, kt² = e33²/(e33² + ε₀·ε33·C33), and the sound speed is the longitudinal one at open circuit. The effective polar frequency is that at which one vibration with all the Born charges' strength would give the ions' part of the permittivity. The shifts are means along axis 3, for a field or a strain along it, and linearity is tested only there. Coordinations are Hoppe's effective ones.", "known_errors": ["Mean errors of r²SCAN+rVV10 against measurements at room temperature, with marks that were set beforehand: undoped wurtzites' stiffness, 5% on 15 values (mark 10%); undoped wurtzites' piezoelectric constants, 17% on 6 values (mark 20%); undoped wurtzites' static permittivity, 8% on 5 values (mark 15%); d33 in wurtzite alloys other than AlScN, 57% on 4 values (mark 30%), which misses; their gain in d33, 37% on 6 changes with doping (mark 50%); wurtzites' optical permittivity, 12% on 11 values (mark 10%) and 37% on 5 changes with doping (mark 50%), which misses.", "For ZnO and its alloys alone, the sizes were off by these amounts: static permittivity +12 to +18% (2 values); constants e +9 to +43% (3 values); constants d +71 to +122% (2 values); stiffness −19 to +14% (5 values); optical permittivity +13 to +20% (7 values).", "Most alloys' measured values are films' or resonators', and laboratories differ by up to about half, so that error may not all be the method's. Strained films, GaN's piezoelectric constants and hosts other than AlN, GaN and ZnO weren't checked against measurements.", "Against denser k-meshes, in three alloys, the semilocal permittivities, stiffnesses and e33 moved by 0.2% at most, and the shears' e by under 2%.", "In 8 polar cells VASP, along our DFT code's patterns of shifts, differed on average by 12.6% in the ions' part of ε33, 1.2% in e33 and 0.3% in C33.", "In 12 nitride alloys, the standard deviation between two or three quasi-random arrangements was 0 to 8% in e33, 1 to 12% in d33f and 0 to 5% in ε33."], "phases": {"wurtzite": {"static_permittivity_33": {"r²SCAN+rVV10": 7.75, "r²SCAN": 7.82, "PBEsol": 8.42, "LDA": 7.97, "HSE06": 7.65}, "static_permittivity_11": {"r²SCAN+rVV10": 6.69, "r²SCAN": 6.76, "PBEsol": 7.29, "LDA": 6.93, "HSE06": 6.58}, "optical_permittivity_33": {"r²SCAN+rVV10": 3.47, "r²SCAN": 3.45, "PBEsol": 3.84, "LDA": 3.76, "HSE06": 3.22}, "optical_permittivity_11": {"r²SCAN+rVV10": 3.4, "r²SCAN": 3.38, "PBEsol": 3.75, "LDA": 3.68, "HSE06": 3.17}, "e33_C_per_m2": {"r²SCAN+rVV10": 1.55, "r²SCAN": 1.48, "PBEsol": 1.49, "LDA": 1.56, "HSE06": 1.42}, "e31_C_per_m2": {"r²SCAN+rVV10": -0.66, "r²SCAN": -0.64, "PBEsol": -0.64, "LDA": -0.68, "HSE06": -0.6}, "e15_C_per_m2": {"r²SCAN+rVV10": -0.46, "r²SCAN": -0.45, "PBEsol": -0.45, "LDA": -0.48, "HSE06": -0.42}, "d33_pm_per_V": {"r²SCAN+rVV10": 17.8, "r²SCAN": 16.1, "PBEsol": 17.4, "LDA": 17.8, "HSE06": 14.4}, "d31_pm_per_V": {"r²SCAN+rVV10": -7.9, "r²SCAN": -7.1, "PBEsol": -7.8, "LDA": -7.9, "HSE06": -6.3}, "d15_pm_per_V": {"r²SCAN+rVV10": -9.9, "r²SCAN": -9.4, "PBEsol": -10.4, "LDA": -10.6, "HSE06": -8.4}, "d33f_pm_per_V": {"r²SCAN+rVV10": 8.53, "r²SCAN": 8.09, "PBEsol": 8.54, "LDA": 8.34, "HSE06": 7.66}, "e31f_C_per_m2": {"r²SCAN+rVV10": -1.57, "r²SCAN": -1.47, "PBEsol": -1.49, "LDA": -1.61, "HSE06": -1.35}, "thickness_coupling_kt2_percent": {"r²SCAN+rVV10": 16.1, "r²SCAN": 14.7, "PBEsol": 14.6, "LDA": 15.6, "HSE06": 13.8}, "C33_GPa": {"r²SCAN+rVV10": 181, "r²SCAN": 183, "PBEsol": 174, "LDA": 187, "HSE06": 185}, "C11_GPa": {"r²SCAN+rVV10": 207, "r²SCAN": 205, "PBEsol": 195, "LDA": 211, "HSE06": 208}, "C12_GPa": {"r²SCAN+rVV10": 119, "r²SCAN": 115, "PBEsol": 111, "LDA": 123, "HSE06": 111}, "C13_GPa": {"r²SCAN+rVV10": 107, "r²SCAN": 102, "PBEsol": 100, "LDA": 111, "HSE06": 98}, "C44_GPa": {"r²SCAN+rVV10": 47, "r²SCAN": 47, "PBEsol": 43, "LDA": 45, "HSE06": 50}, "sound_speed_along_c_km_per_s": {"r²SCAN+rVV10": 7.08, "r²SCAN": 7.08, "PBEsol": 6.9, "LDA": 7.08, "HSE06": 7.1}, "gap_eV": {"r²SCAN+rVV10": 2.47, "r²SCAN": 2.51, "PBEsol": 1.89, "LDA": 2.01, "HSE06": 3.68}, "lattice_constants_A": {"r²SCAN+rVV10": [3.248, 5.131], "r²SCAN": [3.254, 5.15], "PBEsol": [3.255, 5.154], "LDA": [3.216, 5.092], "HSE06": [3.26, 5.157]}, "what_explains_them_in_r²SCAN+rVV10": {"c_over_a": 1.58, "mean_u": 0.3855, "least_and_most_buckling_of_a_column_A": [0.58, 0.59], "volume_per_cation_site_A3": 23.43, "density_g_per_cm3": 4.311, "by_element": {"Zn": {"coordination": 4.0, "bond_A": 1.973, "bader_charge_e": 1.27, "born_charge_11_33_e": [1.98, 2.02], "shift_against_O_pm_per_MV_per_cm": 0.29, "shift_against_O_pm_per_percent_of_strain": 1.32}, "Mg": {"coordination": 4.0, "bond_A": 1.963, "bader_charge_e": 1.73, "born_charge_11_33_e": [1.87, 1.95], "shift_against_O_pm_per_MV_per_cm": 0.26, "shift_against_O_pm_per_percent_of_strain": 1.51}, "O": {"coordination": 4.0, "bond_A": 1.968, "bader_charge_e": -1.5, "born_charge_11_33_e": [-1.92, -1.99]}}, "effective_polar_frequency_11_33_per_cm": [463, 419], "ions'_part_of_the_permittivity_33": {"linear": 4.28, "between fields of ±1 MV/cm": 4.28}, "with_the_ions_clamped": {"e33_C_per_m2": -0.39, "C33_GPa": 283}, "ions'_part_of_e33_C_per_m2": {"linear": 1.93, "between strains of ±0.5%": 1.93}}}}, "changes": {"from": "ZnO with Mg on 50% of the cation sites, stress-free", "the wurtzite phase's static permittivity along c": {"r²SCAN+rVV10": -0.01, "r²SCAN": -0.01, "PBEsol": -0.01, "LDA": 0.0, "HSE06": -0.01, "methods_agree_on_the_sign": "too close to tell"}, "the wurtzite phase's e33, in C/m²": {"r²SCAN+rVV10": 0.01, "r²SCAN": 0.0, "PBEsol": 0.01, "LDA": 0.0, "HSE06": 0.01, "methods_agree_on_the_sign": "too close to tell"}, "the wurtzite phase's d33 with its plane clamped, in pm/V": {"r²SCAN+rVV10": 0.03, "r²SCAN": 0.03, "PBEsol": 0.04, "LDA": 0.04, "HSE06": 0.02, "methods_agree_on_the_sign": "too close to tell"}, "the wurtzite phase's thickness coupling kt², in %": {"r²SCAN+rVV10": 0.1, "r²SCAN": 0.0, "PBEsol": 0.2, "LDA": 0.1, "HSE06": 0.1, "methods_agree_on_the_sign": "too close to tell"}, "the wurtzite phase's C33, in GPa": {"r²SCAN+rVV10": -1, "r²SCAN": 0, "PBEsol": 0, "LDA": -1, "HSE06": 0, "methods_agree_on_the_sign": "too close to tell"}}, "r²SCAN+rVV10_structure_of_the_wurtzite_phase": {"cell_A": [[9.743, 0.0, 0.0], [0.0, 11.25, 0.0], [0.0, 0.0, 10.262]], "fractional_positions": {"Zn": "0.9987 0.9999 0.0005; 0.1667 0.2500 0.0000; 0.1669 0.4168 0.2505; 0.0021 0.9997 0.5000; 0.1681 0.2500 0.4996; 0.1671 0.9169 0.7510; 0.3335 0.0006 0.0012; 0.3353 0.1686 0.2486; 0.4993 0.2518 0.5015; 0.3319 0.1656 0.7493; 0.5002 0.4189 0.7518; 0.3322 0.4994 0.0000; 0.5019 0.9157 0.2503; 0.3352 0.5016 0.4987; 0.3336 0.6674 0.7519; 0.4984 0.9181 0.7508; 0.8327 0.2493 0.0012; 0.6655 0.0015 0.5012; 0.8324 0.2509 0.5000; 0.6671 0.1678 0.7510; 0.8347 0.4161 0.7520; 0.8354 0.7505 0.0022; 0.8327 0.9174 0.2509; 0.6686 0.6680 0.7524", "Mg": "0.9992 0.1667 0.2495; 0.0010 0.1657 0.7488; 0.1688 0.4158 0.7482; 0.0015 0.4982 0.0011; 0.1651 0.7498 0.9999; 0.0016 0.6664 0.2510; 0.1655 0.9164 0.2487; 0.9991 0.4988 0.5003; 0.1663 0.7498 0.5013; 0.9979 0.6655 0.7511; 0.4985 0.2499 0.9975; 0.4986 0.4156 0.2483; 0.3333 0.0008 0.4974; 0.4996 0.7512 0.9991; 0.3321 0.6673 0.2491; 0.5014 0.7492 0.5003; 0.6677 0.9991 0.9985; 0.6651 0.1654 0.2493; 0.8324 0.4155 0.2489; 0.6668 0.5003 0.9997; 0.6658 0.6666 0.2491; 0.6664 0.4994 0.5009; 0.8323 0.7489 0.4979; 0.8339 0.9151 0.7480", "O": "0.9999 0.0006 0.1932; 0.1658 0.2498 0.1928; 0.0000 0.1670 0.4418; 0.1669 0.4174 0.4443; 0.9998 0.9996 0.6931; 0.1661 0.2498 0.6925; 0.9996 0.1666 0.9412; 0.1665 0.4164 0.9400; 0.9989 0.4999 0.1931; 0.1661 0.7502 0.1920; 0.0003 0.6658 0.4436; 0.1680 0.9156 0.4407; 0.0017 0.4995 0.6928; 0.1650 0.7492 0.6939; 0.0005 0.6647 0.9432; 0.1667 0.9164 0.9445; 0.3331 0.0000 0.1949; 0.5013 0.2503 0.1892; 0.3343 0.1670 0.4420; 0.5010 0.4173 0.4404; 0.3326 0.9998 0.6893; 0.4995 0.2511 0.6947; 0.3328 0.1664 0.9420; 0.5005 0.4169 0.9447; 0.3331 0.5006 0.1934; 0.4994 0.7489 0.1914; 0.3335 0.6689 0.4413; 0.4999 0.9160 0.4437; 0.3339 0.5010 0.6922; 0.5006 0.7503 0.6929; 0.3328 0.6676 0.9452; 0.5002 0.9171 0.9433; 0.6669 0.9999 0.1902; 0.8323 0.2489 0.1944; 0.6655 0.1674 0.4412; 0.8327 0.4175 0.4411; 0.6673 0.0003 0.6948; 0.8344 0.2496 0.6930; 0.6655 0.1660 0.9444; 0.8337 0.4170 0.9455; 0.6659 0.4997 0.1922; 0.8340 0.7492 0.1961; 0.6663 0.6654 0.4413; 0.8329 0.9168 0.4449; 0.6679 0.5005 0.6933; 0.8343 0.7496 0.6900; 0.6667 0.6673 0.9457; 0.8332 0.9160 0.9399"}}, "run_times": ["one phase's search with PET-MAD, and its r²SCAN+rVV10 relaxations in our DFT code, 2 runs (96 atoms): 183 to 215 s each on 8 vCPUs (Intel Xeon).", "r²SCAN+rVV10 relaxations and responses to fields and strains, for 1 phase, in our DFT code (96 atoms): 6,319 s on 16 vCPUs (Intel Xeon).", "the phases relaxed again in r²SCAN, in our DFT code, with steps from PET-MAD (96 atoms): 69 s on 8 vCPUs (Intel Xeon).", "r²SCAN relaxations and responses to fields and strains, for 1 phase, in our DFT code (96 atoms): 1,800 s on 16 vCPUs (AMD EPYC).", "the phases relaxed again in PBEsol, in our DFT code, with steps from PET-MAD (96 atoms): 56 s on 8 vCPUs (Intel Xeon).", "PBEsol relaxations and responses to fields and strains, for 1 phase, in our DFT code (96 atoms): 1,479 s on 16 vCPUs (AMD EPYC).", "the phases relaxed again in LDA, in our DFT code, with steps from PET-MAD (96 atoms): 37 s on 8 vCPUs (AMD EPYC).", "LDA relaxations and responses to fields and strains, for 1 phase, in our DFT code (96 atoms): 1,863 s on 16 vCPUs (Intel Xeon).", "HSE06 relaxations and responses to fields and strains, for 1 phase, in our DFT code (96 atoms): 7,882 s on 16 vCPUs (AMD EPYC)."]}